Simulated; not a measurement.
{"formula": "SrGa2Ge2O8", "space_group": "P2_1/c", "property": "point defect", "of": {"defect": "Sr vacancy"}, "method": {"name": "DD-RSH-CAM supercell at one k-point, with the atoms held where r²SCAN left them after a search in PBEsol, and corrected for its size", "program": "VASP 6.6.1, with our DFT code for the band gap and the permittivities, and pydefect 0.10.1 for the correction"}, "notes": ["Charges from +4 to −2 were calculated, in a supercell of 104 atoms whose images lie 12.5 Å apart. There, at one mean-value k-point, away from Γ, VASP relaxed 51 defect structures with PBEsol, and then, with r²SCAN, the best at each charge that the defect held. A relaxation stops, often at its first step in the second functional, once it is predicted to gain under 4 meV more in the first or 8 meV in the second, and that gain is counted. One that runs out of steps may have up to 50 meV left. The size correction (after Kumagai and Oba) uses a static permittivity of 7.0 to 7.6 by axis.", "Each charge's spin was chosen at a k-point that splits degenerate levels, and in PBEsol unless another came close there, so a higher one may be the true one. Only the nearest neighbours are listed, so longer bonds may be left out.", "The remaining notes are on the crystal's structure and ground state.", "The gap in r²SCAN is typically 20 to 30% too narrow, by our tests."], "caution": "Some of these results are doubtful; see the notes after them.", "structure": {"cell": {"a": 8.592, "b": 9.694, "c": 9.214, "beta": 90.51}, "sites": [["Sr", "4e", 0.2499, 0.0869, 0.1152], ["Ga", "4e", 0.069, 0.6934, 0.0532], ["Ga", "4e", 0.4329, 0.0762, 0.7348], ["Ge", "4e", 0.0618, 0.0799, 0.7428], ["Ge", "4e", 0.4411, 0.6986, 0.0575], ["O", "4e", 0.0166, 0.0789, 0.3089], ["O", "4e", 0.0666, 0.6271, 0.6183], ["O", "4e", 0.0697, 0.1976, 0.6001], ["O", "4e", 0.2448, 0.075, 0.8292], ["O", "4e", 0.2614, 0.6348, 0.0022], ["O", "4e", 0.4243, 0.1981, 0.5843], ["O", "4e", 0.433, 0.6296, 0.6174], ["O", "4e", 0.4809, 0.0917, 0.3055]], "relaxed_in": "r²SCAN", "starting_structure": "a measured one from the Crystallography Open Database"}, "values": {"host_band_gap_eV": 7.6, "stable_charges": null, "transition_levels": [{"charges": "+4/+2", "above_valence_band_eV": null, "below_conduction_band_eV": null}, {"charges": "+2/+1", "above_valence_band_eV": 2.19, "below_conduction_band_eV": 5.41}, {"charges": "+1/-1", "above_valence_band_eV": null, "below_conduction_band_eV": null}, {"charges": "-1/-2", "above_valence_band_eV": 3.49, "below_conduction_band_eV": 4.11}]}, "ground_state": {"method": "r²SCAN", "program": "our DFT code", "energy_above_hull_meV_per_atom": 0, "magnetic_order": "none"}, "notes_on_the_results": {"notes": ["VASP then ran DD-RSH-CAM on seven of the defect's structures and on the perfect cell, with the atoms held. Those are the states that were stable in r²SCAN or might become so, and the hybrid hasn't tested any other charge. The valence-band top is the perfect cell's highest level, moved by r²SCAN's step from its k-point to the true top, and the gap of 7.6 eV is DD-RSH-CAM's by our DFT code. DD-RSH-CAM's share of exact exchange falls from 100% at short range to 35% at long range, which is the inverse of the crystal's electronic permittivity, and is half way between at 0.4 Å.", "At a charge of 0 it was run only without spin, between two states that have spin. So a lower state there may have been missed, and the level that skips it isn't settled.", "As the Fermi level rises through the gap, the defect's charge seems to go from +4 to +2, then +1, then −1, then −2. (+4/+2) isn't settled: at a charge of +3, no state was found that holds its electron, but with a calculated band mass of 0.41 free-electron masses that would be bound too tightly for a hydrogen-like model. Whatever that state's energy, the charges +4 and +2 cross 0.97 eV above the valence-band top and 6.63 eV below the conduction-band bottom. The charge of +2 may not be stable at all, since the state at a charge of +3 may lie lower. (+2/+1) lies 2.19 eV above the valence-band top and 5.41 eV below the conduction-band bottom. (+1/−1) isn't settled, and came out 2.51 eV above the valence-band top and 5.09 eV below the conduction-band bottom. It takes more than one electron at once (negative U), and there the charge 0 lies 0.44 eV higher. (−1/−2) lies 3.49 eV above the valence-band top and 4.11 eV below the conduction-band bottom.", "Counting from the valence-band top, the study from r²SCAN's energies, in HSE06's gap of 5.1 eV, has (+2/−1) unsettled at 0.65 eV; (−1/−2) at 2.29 eV. That puts (−1/−2) 2.85 eV below HSE06's conduction-band bottom. That study's energy at a charge of −1 isn't plain r²SCAN's, whose self-interaction tends to spread a carrier. The trapped hole's energy is taken from its orbital, as calculated in the same structure without that carrier.", "At a charge of −2, its 7 nearest O (at first 2.58 to 2.70 Å away) move by up to 0.2 Å outwards. At a charge of −1, with one unpaired electron and 86% of the atoms' spin on one O, its 7 nearest O (at first 2.58 to 2.70 Å away) move about 0.05 Å outwards. At a charge of +1, with one unpaired electron and 96% of the atoms' spin on two O, one O atom nearby moves 1.1 Å, and then has 1 O at 1.33 Å, while 2 other O atoms move 0.6 to 0.8 Å. At a charge of +2, with two unpaired electrons and 90% of the atoms' spin on three O, one O atom nearby moves 1.1 Å, and then has 1 O at 1.33 Å, while 2 other O atoms move 0.6 to 0.8 Å. At a charge of +4, one O atom nearby moves 2.7 Å, into the empty site, and then has 2 O at 1.44 to 1.47 Å, and 5 atoms have between them formed 3 O–O bonds of 1.44 to 1.51 Å.", "At a charge of +1, DD-RSH-CAM leaves a force of 3.2 eV/Å, net of any in the perfect cell, on an atom, so that state might gain up to some tenths of an eV by relaxing. With self-interaction taken out, the study in r²SCAN traps a hole 2.29 eV from the valence-band top, at a charge of −1. Methods can differ by half an eV or more on such a carrier, even on one structure.", "At a charge of +2 and +1 at least one starting structure didn't settle, or rearranged the whole cell, and is left out. At a charge of 0 or above, the vacancy's holes can bond the anions around it in many ways. So further starting structures brought those anions together, or moved one towards the empty site. The most promising new structures, if any, were also relaxed in r²SCAN, and count where it finds them clearly lower. A still lower one isn't ruled out.", "The study in r²SCAN has these doubts, which the hybrid hasn't tested. With the Fermi level at the valence-band top, Ga on Sr's site and a distant vacancy of Ga together cost 1.0 eV less, so there this vacancy may turn into such a pair.", "In the study in r²SCAN, the last hole at a charge of +2 is bound hardly more deeply, if at all, than one that traps itself in the perfect crystal, which gains 0.90 eV with its self-interaction avoided. So it may belong or pass to the host, and that charge may not be stable. In our tests on nine oxides of Zn, Cd or main-group metals, DD-RSH-CAM's gap was always wider than the measured one, by 0.7 eV on average. So this gap may be too wide, and levels may lie nearer one edge or both than is given."], "on_the_method": {"known_error": "This sort of defect wasn't checked systematically, but donors' levels deeper than 0.1 eV were 0.4 eV from measured ones on average, and anion vacancies' 0.2 eV."}}, "run_times": {"this_property": ["Our DFT code, r²SCAN DFPT permittivity and Born charges with their ground state (52 atoms, 16 k-points, further k-points of its own for the field's response): 74 s on 16 vCPUs (AMD EPYC).", "Our DFT code, RPA@r²SCAN dielectric matrix at one q-point with its ground state (52 atoms, 1 k-point, 3,201 empty bands, 100 eV screening cutoff): 3.0 min on 16 vCPUs (AMD EPYC).", "Our DFT code, DD-RSH-CAM single point (52 atoms, 8 k-points): 3.3 min on 32 vCPUs (AMD EPYC).", "Our DFT code, r²SCAN single point (52 atoms, 16 k-points): 18 s on 16 vCPUs (AMD EPYC).", "Our DFT code, HSE06 single point (52 atoms, 8 k-points): 2.4 min on 32 vCPUs (AMD EPYC).", "Our DFT code, r²SCAN single point with band energies (52 atoms, 36 k-points, bands at 4 k-points): 25 s on 16 vCPUs (AMD EPYC).", "Our DFT code, r²SCAN DFPT Γ-point phonons, permittivity and Born charges with their ground state (52 atoms, 16 k-points, further k-points of its own for the field's response): 5.2 min on 16 vCPUs (AMD EPYC).", "pydefect, finite-size charge corrections, 55 runs: 2 to 5 s each on 4 vCPUs (AMD EPYC), summing to 2.2 min.", "Its runs, timed or not, include those on the perfect crystal, and the semilocal search for the defect's structures."]}}